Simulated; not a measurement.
{"formula": "CsKNaSb", "space_group": "P-3m1", "property": "lattice thermal conductivity", "of": {"temperature_K": 600}, "method": {"name": "the phonons' Boltzmann equation with three-phonon, four-phonon and isotope scattering, and wave-like tunnelling between branches, on forces from r²SCAN+rVV10", "program": "The DFT code, phono3py 4.13 and FourPhonon 1.3, with our own scripts for the force constants", "known_error": "In our tests near 300 K, some in PBEsol, crystals that were too anharmonic for this method or had imaginary modes came out at 0.3 to 4 times the measured value."}, "notes": ["Cs and K are ordered here on sites with like surroundings, over which a real sample may mix them at random. The conductivity is the ordered model's. Scattering by disorder is left out, so the disordered alloy's may be several times lower, above all where it mixes unlike masses.", "Wavevectors q are in the reciprocal axes of the conventional cell.", "The values leave out spin–orbit coupling.", "The remaining notes are on the crystal's structure and ground state.", "Without spin–orbit coupling, a narrow gap in r²SCAN+rVV10 of a compound of Sb, Te, Hg or Tl can be too wide as well as too narrow.", "With spin–orbit coupling a gap in r²SCAN+rVV10 is usually too narrow, so it needn't be nearer the real one than the gap without."], "caution": "Some of these results are doubtful; see the notes after them.", "structure": {"cell": {"a": 5.665, "c": 11.687}, "sites": [["Cs", "2d", "1/3", "2/3", 0.0915], ["K", "2d", "1/3", "2/3", 0.4187], ["Na", "2c", 0, 0, 0.279], ["Sb", "2d", "1/3", "2/3", 0.7304]], "relaxed_in": "r²SCAN+rVV10", "starting_structure": "a calculated one from the Open Quantum Materials Database"}, "values": {"conductivity_W_per_m_K": null}, "ground_state": {"method": "r²SCAN+rVV10", "program": "dft", "energy_above_hull_meV_per_atom": 11, "magnetic_order": "none"}, "notes_on_the_results": {"notes": ["The conductivity isn't settled, since in displacements as large as thermal motion's at 600 K the cubic forces are 35.4% of the harmonic ones, and we trust force constants of the lattice at rest only up to 30%. The fitted force constants give no imaginary phonon.", "Its phonons' widths are on average 8.4% of their frequencies, where we trust this perturbation theory only up to 8%. The solution itself came to 0.39 W/(m K), as a mean over directions. That and the figures below may be far off, and count as no values. In our tests, crystals that were too anharmonic mostly came out at 0.4 to 0.9 times their measured conductivities, but CuI at 4 times. The force constants were fitted to the forces in 108 randomly displaced supercells, with Born charges found by perturbation theory with r²SCAN.", "By direction, the solution came to 0.44 W/(m K) in the plane of a and b, and 0.30 along c.", "The heat capacity is 1.02 MJ/(m³ K). In displacements as large as classical thermal motion's, the cubic forces are 35% of the harmonic ones. The strongest bonds set that figure, which says little of a loosely held atom. Over all the modes, most of which carry little heat, the phonons' widths are on average 8.4% of their frequencies. Four-phonon collisions make 18% of the scattering of those that carry the heat.", "Half of the heat is carried by phonons below 26 cm⁻¹, and nine tenths below 69, in a spectrum that reaches 162 and whose widest gap runs from 134 to 147. Half is carried by free paths of over 7.5 nm, in modes that hold 1.0% of the heat capacity. Half is carried by phonons that are faster than 1.5 km/s, and half by those that live longer than 4.5 ps. These medians follow whichever modes still carry the heat, so more scattering can raise them.", "By frequency, in steps of 10 cm⁻¹ from zero, the shares of the heat are 8, 33, 16, 11, 10, 7, 5, 3 and 2%, with 5% above 90. By branch, counted from the lowest at each wavevector, the first 6 carry 19, 21, 25, 8, 8 and 4%, and the other 18 together 14%.", "These are the 8 modes with the largest shares of the heat on this mesh of 1,183 wavevectors, each with its number of equivalent wavevectors, its frequency, speed and lifetime, and their joint share: branch 3 at q = (1/13, 0, 0), ×6, 16 cm⁻¹, 2.9 km/s, 21 ps, 7.5%; branch 1 at q = (1/13, 0, 0), ×6, 8 cm⁻¹, 1.6 km/s, 30 ps, 3.4%; branch 3 at q = (1/13, 0, 1/7), ×6, 19 cm⁻¹, 2.8 km/s, 12 ps, 3.1%; branch 3 at q = (0, 1/13, 1/7), ×6, 19 cm⁻¹, 2.8 km/s, 11 ps, 2.9%; branch 2 at q = (0, 1/13, 1/7), ×6, 11 cm⁻¹, 1.7 km/s, 21 ps, 2.0%; branch 2 at q = (1/13, 0, 0), ×6, 9 cm⁻¹, 1.8 km/s, 15 ps, 2.0%; branch 2 at q = (1/13, 1/13, 1/7), ×12, 17 cm⁻¹, 1.7 km/s, 10 ps, 1.6%; branch 3 at q = (0, 0, 1/7), ×2, 11 cm⁻¹, 2.6 km/s, 21 ps, 1.6%. The modes nearest Γ also stand for the longer waves that the mesh misses, so their shares, and those of the lowest frequencies, depend on the mesh. The four-phonon rates are sampled at random, so the lifetime and share of a mode that is scattered mostly that way can be far off.", "It would be 19% higher without four-phonon scattering, the same with one isotope of each element, and 1% lower by relaxation times, which treat every collision as resisting the flow. Tunnelling between modes gives 25% of it, or 0.10 W/(m K), which is left out of the shares of the heat above. Our own correction for the longest sound waves, which phono3py's mesh samples poorly, gives 9% of the conductivity. In grains of 100 nm, whose walls scatter every phonon, it is 0.35 W/(m K), or 90% as much. That includes 0.10 W/(m K) of tunnelling, which was calculated again with the walls' scattering added to the modes' widths. Of the heat in those grains, tunnelling aside, half is carried below 29 cm⁻¹ and nine tenths below 74, and the lowest three branches carry 60%. With tunnelling, the conductivity within such a grain is 0.39 W/(m K) along a, 0.39 along b and 0.26 along c. Tunnelling isn't calculated again for the mean values without four-phonon scattering and with one isotope of each element, but is held at 0.10 W/(m K).", "By the fitted force constants, the lowest optical mode at Γ is 38 cm⁻¹, moving the atoms mostly perpendicular to c, with 53% of its kinetic energy on Sb and 34% on Cs; and the lowest mode of the waves that double the cell, at A, is 21 cm⁻¹, moving the atoms mostly perpendicular to c, with 59% of its kinetic energy on Cs and 33% on Sb. Under 40 cm⁻¹ the fit can be off by tens of cm⁻¹, and can hide a weak instability. A mode can be low because its atoms are heavy, so these shares needn't show which atom is held most loosely.", "At 600 K its phonons are strongly damped. Heat then also shifts their frequencies, which is left out, and can change the value by a third or more.", "A separate calculation of its harmonic spectrum, by frozen waves, found no imaginary mode at its own wavevectors."]}, "run_times": {"this_property": ["Drawing of randomly displaced supercells: 2 s on 4 vCPUs (Intel Xeon).", "r²SCAN+rVV10 single point, 112 runs: from 6 s (32 atoms, 6 k-points) to 45 s (40 atoms, 2×2×2 k-mesh) on 16 vCPUs, summing to 25 min.", "r²SCAN DFPT permittivity and Born charges with their ground state (8 atoms, 72 k-points, further k-points of its own for the field's response): 25 s on 16 vCPUs (AMD EPYC).", "phono3py and FourPhonon, phonon Boltzmann transport with three-phonon scattering and randomly sampled four-phonon processes, after a fit of force constants to given forces (8 atoms, 1,183 three-phonon q-points): 3.1 min on 16 vCPUs (AMD EPYC).", "Together these used 7.5 vCPU-hours."]}}